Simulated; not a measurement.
{"formula": "SrIrCuGe2", "space_group": "I-4m2", "property": "plasma frequency and Fermi velocity", "method": {"name": "r²SCAN", "program": "The DFT code and BoltzTraP2 26.3.1", "known_error": "In our tests on 28 metals, its plasma frequencies missed the measured ones by 13% in the median and were mostly too high, most of all in the magnets Fe and FeSn, at 1.7 and 2.6 times the measured."}, "notes": ["BoltzTraP2 interpolated the bands from 187 irreducible k-points. The sums over the Fermi surface are at 300 K, without spin–orbit coupling. The plasma frequency is Drude's, unscreened. All electrons are taken to have one mean free path λ, which isn't calculated. Correlations that make electrons heavier are left out."], "values": {"plasma_frequency_eV": 4.92, "rms_fermi_velocity_1e5_m_per_s": 6.32, "resistivity_times_mean_free_path_1e-16_ohm_m2": 13.5, "lowest_plasma_frequency_eV": 4.76, "highest_plasma_frequency_eV": 4.99, "resistivity_times_mean_free_path_along_best_axis_1e-16_ohm_m2": 12.8, "resistivity_times_mean_free_path_along_worst_axis_1e-16_ohm_m2": 15.4}, "structure": {"cell": {"a": 4.206, "c": 10.722}, "sites": [["Sr", "2a", 0, 0, 0], ["Ir", "2c", 0, 0.5, 0.25], ["Cu", "2d", 0, 0.5, 0.75], ["Ge", "4e", 0, 0, 0.3692]], "relaxed_in": "r²SCAN", "starting_structure": "a calculated one from the Alexandria database"}, "ground_state": {"method": "r²SCAN", "program": "dft", "energy_above_hull_meV_per_atom": 86, "magnetic_order": "none"}, "notes_on_the_results": {"notes": ["The plasma frequency is 4.99 eV in the ab plane and 4.76 along c, with a root mean square of 4.92. On their own k-mesh, these sums have 0.44 states per eV and atom at the Fermi level.", "The resistivity times λ is 12.8 × 10⁻¹⁶ Ω m² in the ab plane and 15.4 along c, with a harmonic mean of 13.5."]}, "run_times": {"this_property": ["r²SCAN single point with band energies, 3 runs (5 atoms, 512 k-points): from 22 s (bands at 89 k-points) to 51 s (bands at 320 k-points) on 4 vCPUs (Intel Xeon), summing to 96 s.", "BoltzTraP2, band interpolation and Boltzmann transport, 2 runs (5 atoms, 4 bands): 7 s (89 irreducible k-points) and 7 s (187 irreducible k-points) on 4 vCPUs (AMD EPYC).", "Together these used 7.3 vCPU-minutes."]}}